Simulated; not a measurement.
{"property": "hyperfine couplings of a paramagnetic defect, as ESR and ENDOR would see them", "host": "bixbyite Y₂O₃", "formula": "Y2O3", "defect": "Ca on a site of Y next to N on a site of O", "symbol": "Ca_Y–N_O", "charge": 3, "spin_S": "1/2", "lies_on": "site 1 of Y's 2 kinds (6 O at a mean 2.28 Å in the crystal)", "method": "Every coupling is calculated by DFT, and not measured, in the plane-wave PAW program VASP 6.6.1 (a patched build), with the tensors as in Szász, Hornos, Marsman and Gali (Phys. Rev. B 88, 075202). Each is under its method's name: the screened hybrid HSE06; DD-PBE0, an unscreened hybrid with a share of 1/ε∞ = 0.267 of exact exchange (with ε∞ from r²SCAN in our DFT code); the meta-GGA r²SCAN; or the GGA PBEsol. With less exact exchange a trapped carrier tends to spread further. The cell has 160 sites, on r²SCAN's lattice from our DFT code, with the Γ point alone, a cutoff of 400 eV and the PAW files Ca_sv_GW, N, O and Y_sv. The starting structure and the spin came from an earlier search over sites, shapes and spins, in r²SCAN and HSE06 in our DFT code. HSE06 relaxed it at that spin, aiming at forces under 0.05 eV/Å. Each method was then made self-consistent at that one structure and spin, from HSE06's orbitals. The contact term includes VASP's perturbative term for the core's polarisation at N and O, which VASP finds with a GGA's potential in every method. It leaves out the frozen core's polarisation at Ca and Y. The calculation is scalar-relativistic, with no spin–orbit coupling, and so has no g shift and no orbital term. It has no vibrations either. Nuclear spins, moments and abundances are from EasySpin's table, after Stone (IAEA INDC(NDS)-0658 and 0650).", "lab_check": "For nuclei other than transition-metal guests' own, the method passed its check against 73 measured couplings of 45 centres: HSE06's median error in a coupling's size was 7%, with 65 within 30%. DD-PBE0's was 7%, r²SCAN's 10% and PBEsol's 19%. HSE06's median error in 16 measured quadrupole couplings' sizes was 8%, and 58 of 71 centres had the point group of their source's model. Signs weren't checked, and many of the measured values were read from abstracts or from others' tables. Another 8 measured centres have no finished calculation.", "known_error": "In tests in HSE06 on a few centres, the largest coupling of the atom with the most spin changed by up to 7% in a cell twice as large (5 centres, in SiC, AlN, Si₃N₄ and HfO₂), by up to 3% with a higher cutoff and finer grids (9 centres), and by under 1% when relaxed further (10). In the first two of those tests, weaker couplings changed by up to 11% and 6%. All of those were at the Γ point. For five more centres in smaller cells of InGaZnO₄, In₂O₃ and ZnO, three of them at a mean-value point, the higher cutoff and finer grids changed none by over 4%. In narrower gaps the spin reaches further, and the errors are larger: for Se⁺ in Si, in PBEsol, 512 sites on a mesh changed the nearest Si's coupling by about 20%, and a weaker one by over a factor of two. Each PAW file was tested on a few small radicals or free ions, against all-electron X2C in PySCF in the same functional, with the coupling's operator by our own code. Each isotope below has VASP's error in a for the worst test with s-like spin, and for the worst with pure p or d spin, whose a comes from polarisation alone, where there was such a test. Those errors are percentages of the all-electron HSE06 value, and a positive one lies on the side away from zero. With p or d spin, much of r²SCAN's and PBEsol's difference from HSE06 in a is this error in the core's treatment, so b and the atoms' spins compare the functionals more fairly. The field gradients weren't tested in that way. Quadrupole couplings of B, Zn, Ga, Ge and In may be somewhat off. Searching 61 defects again, with three times the random moves, found a lower state at 7 of their 183 stable charges (4%).", "definitions": "Couplings are for H = S·A·I, with the state's whole spin S, and include the sign of the isotope's magnetic moment. The isotropic part a is the contact term. The axial part b is half of the dipolar principal value of largest size, so an axial tensor has a + 2b along its axis and a − b across it. At g = 2, 28.0 MHz splits a line by 1 mT. Vzz is the electric field gradient's principal value of largest size, and η is |Vxx − Vyy|/|Vzz|. In the methods other than HSE06, b and Vzz are from the principal values whose axes lie nearest to HSE06's. An atom's spin is the net spin, in electrons, of all the space that is nearer to it than to any other atom, so a vacancy's is shared among its neighbours. The parts by angular momentum are those within its PAW sphere, which misses much of a diffuse orbital and can take in some of a neighbour's. Places are in Å from the defect's middle. They and the axes are in the Cartesian frame of the primitive cell below. A small v is a vacancy.", "structure_in_HSE06": {"in_words": "One Ca lies on a 6-fold site of Y, with 5 O at 2.21 to 2.49 Å and 1 N at 2.66 Å. One N lies between the sites, with 2 O at 1.35 to 1.37 Å, 1 Ca at 2.66 Å and 3 Y at 2.69 to 3.01 Å. A 4-fold site of O is empty, 2.49 Å from the Ca and 2.18 Å from the N. Those two atoms are 2.66 Å apart.", "atoms_as_element_x_y_z_spin": ["Ca -1.38 0.12 -0.70 0.00", "N 1.16 0.74 -0.22 0.65", "O 0.68 1.38 -1.31 0.16", "O 2.28 1.39 0.21 0.14", "O -2.54 1.32 -2.15 0.00", "O -2.55 -1.29 0.56 0.00", "O -2.24 1.67 0.79 0.00", "O -0.03 -1.34 -1.96 0.00", "Y 1.93 0.15 2.28 0.00", "Y 1.57 -2.20 -0.70 0.00", "Y -1.35 -2.68 1.84 0.00", "O 0.28 -3.54 0.55 0.00", "O 2.94 -1.29 0.84 0.00", "Y 1.50 3.47 -0.59 0.00", "O 0.21 1.11 3.17 0.00", "O 2.84 -0.91 -2.11 0.01", "Y 4.25 0.07 -0.63 0.00", "Y 1.21 0.06 -3.34 0.01"]}, "spin_on_all_atoms_by_element": {"HSE06": {"Ca": 0.0, "N": 0.65, "O": 0.34, "Y": 0.01}, "DD-PBE0": {"Ca": 0.0, "N": 0.66, "O": 0.33, "Y": 0.01}, "r²SCAN": {"Ca": 0.0, "N": 0.64, "O": 0.35, "Y": 0.01}, "PBEsol": {"Ca": 0.0, "N": 0.59, "O": 0.38, "Y": 0.03}}, "isotopes": {"¹⁴N": {"I": "1", "γ/2π_MHz/T": 3.078, "Q_barn": 0.02044, "natural_abundance_percent": 99.632, "tests_on_radicals": {"with s-like spin": {"all_electron_a_in_HSE06_MHz": 127, "VASP's_error_percent": {"HSE06": 2, "r²SCAN": 13, "PBEsol": 5}}, "with pure p spin": {"all_electron_a_in_HSE06_MHz": 26.2, "VASP's_error_percent": {"HSE06": 6, "r²SCAN": 67, "PBEsol": 22}}, "VASP's_error_in_b_in_HSE06_percent": 3}}, "⁴³Ca": {"I": "7/2", "γ/2π_MHz/T": -2.869, "Q_barn": -0.0408, "natural_abundance_percent": 0.135, "tests_on_radicals": {"with s-like spin": {"all_electron_a_in_HSE06_MHz": -299, "VASP's_error_percent": {"HSE06": 2, "r²SCAN": 3, "PBEsol": 3}}, "VASP's_error_in_b_in_HSE06_percent": -3}}, "¹⁷O": {"I": "5/2", "γ/2π_MHz/T": -5.774, "Q_barn": -0.0256, "natural_abundance_percent": 0.038, "tests_on_radicals": {"with s-like spin": {"all_electron_a_in_HSE06_MHz": -275, "VASP's_error_percent": {"HSE06": 3, "r²SCAN": 15, "PBEsol": 6}}, "with pure p spin": {"all_electron_a_in_HSE06_MHz": -58.8, "VASP's_error_percent": {"HSE06": 5, "r²SCAN": 69, "PBEsol": 19}}, "VASP's_error_in_b_in_HSE06_percent": 2}}, "⁸⁹Y": {"I": "1/2", "γ/2π_MHz/T": -2.095, "natural_abundance_percent": 100.0, "tests_on_radicals": {"with pure d spin": "none", "with s-like spin": {"all_electron_a_in_HSE06_MHz": -782, "VASP's_error_percent": {"HSE06": 3, "r²SCAN": 4, "PBEsol": 3}}, "VASP's_error_in_b_in_HSE06_percent": 8}}}, "about_the_shells": "No symmetry was imposed on the runs. The approximate point group has those of the crystal's operations that keep the nearby atoms within 0.07 Å (0.2 Å in a flexible network, if its bonds match), and the main spins and their couplings within 15%, in HSE06 or on a mesh if one was run. Spins and tensors are averaged over it, since the supercell and its k-point often have less symmetry than the defect. Where they split like nuclei by more than that, the group found is too low. A shell is the nuclei of one element that lie about as far from the defect's middle and whose principal values match within about 5% of the largest, by symmetry or by chance. Its values are their mean, and its place, neighbours and axis are those of one of them. Only the defect's own atoms, those with the most spin and the most strongly coupled are given, and none that lies nearly as close to the defect's image in the next cell. The values are for one frozen structure, whose spin can be gathered on fewer atoms than ESR finds. A real centre that hops or tunnels between like distortions shows their average, and one on another of the host's sites may differ.", "approximate_point_group": "C1", "shells": [{"nucleus": "¹⁴N", "count": 1, "role": "the defect's own and the one with the most spin in HSE06", "place_Å": "1.16 0.74 -0.22", "neighbours": "2 O at 1.35 to 1.37 Å, 1 Ca at 2.66 Å and 3 Y at 2.69 to 3.01 Å", "spin_on_each_atom": {"HSE06": 0.651, "DD-PBE0": 0.656, "r²SCAN": 0.637, "PBEsol": 0.594}, "spin_in_its_sphere_in_HSE06": {"s": 0.022, "p": 0.468}, "isotropic_a_MHz": {"HSE06": 40.9, "DD-PBE0": 41.7, "r²SCAN": 57.3, "PBEsol": 24.1}, "core's_part_of_a_in_HSE06_MHz": -39.2, "axial_b_MHz": {"HSE06": 39.7, "DD-PBE0": 40.0, "r²SCAN": 39.9, "PBEsol": 35.3}, "principal_values_in_HSE06_MHz": [120, 1.94, 0.32], "axis_of_b_in_HSE06": "-0.55 0.61 0.57", "quadrupole_coupling_eQVzz/h_MHz": {"HSE06": 4.85, "DD-PBE0": 4.85, "r²SCAN": 4.86, "PBEsol": 4.76}, "η_in_HSE06": 0.37}, {"nucleus": "⁴³Ca", "count": 1, "role": "the defect's own", "place_Å": "-1.38 0.12 -0.70", "from_the_nearest_atom_with_the_most_spin_Å": 2.66, "neighbours": "5 O at 2.21 to 2.49 Å and 1 N at 2.66 Å", "spin_on_each_atom": {"HSE06": 0.0, "DD-PBE0": 0.0, "r²SCAN": 0.0, "PBEsol": 0.001}, "isotropic_a_MHz": {"HSE06": 0.79, "DD-PBE0": 0.81, "r²SCAN": 0.85, "PBEsol": 0.49}, "axial_b_MHz": {"HSE06": -0.14, "DD-PBE0": -0.14, "r²SCAN": -0.11, "PBEsol": -0.14}, "principal_values_in_HSE06_MHz": [0.97, 0.9, 0.51], "axis_of_b_in_HSE06": "0.97 0.17 0.19", "quadrupole_coupling_eQVzz/h_MHz": {"HSE06": -5.58, "DD-PBE0": -5.59, "r²SCAN": -5.54, "PBEsol": -5.31}, "η_in_HSE06": 0.27}, {"nucleus": "¹⁷O", "count": 1, "place_Å": "0.68 1.38 -1.31", "from_the_nearest_atom_with_the_most_spin_Å": 1.35, "neighbours": "1 N at 1.35 Å, 3 Y at 2.36 to 2.96 Å and 1 Ca at 2.49 Å", "spin_on_each_atom": {"HSE06": 0.164, "DD-PBE0": 0.162, "r²SCAN": 0.165, "PBEsol": 0.174}, "spin_in_its_sphere_in_HSE06": {"s": 0.003, "p": 0.124}, "isotropic_a_MHz": {"HSE06": -18.2, "DD-PBE0": -18.8, "r²SCAN": -27.3, "PBEsol": -7.19}, "core's_part_of_a_in_HSE06_MHz": 23.0, "axial_b_MHz": {"HSE06": -30.3, "DD-PBE0": -30.3, "r²SCAN": -30.0, "PBEsol": -29.6}, "principal_values_in_HSE06_MHz": [-78.9, 13.4, 10.7], "axis_of_b_in_HSE06": "-0.56 0.61 0.56", "quadrupole_coupling_eQVzz/h_MHz": {"HSE06": -12.2, "DD-PBE0": -12.3, "r²SCAN": -12.1, "PBEsol": -11.3}, "η_in_HSE06": 0.35}, {"nucleus": "¹⁷O", "count": 1, "place_Å": "2.28 1.39 0.21", "from_the_nearest_atom_with_the_most_spin_Å": 1.37, "neighbours": "1 N at 1.37 Å and 4 Y at 2.36 to 2.95 Å", "spin_on_each_atom": {"HSE06": 0.144, "DD-PBE0": 0.143, "r²SCAN": 0.148, "PBEsol": 0.158}, "spin_in_its_sphere_in_HSE06": {"s": 0.003, "p": 0.11}, "isotropic_a_MHz": {"HSE06": -17.2, "DD-PBE0": -17.7, "r²SCAN": -25.8, "PBEsol": -7.22}, "core's_part_of_a_in_HSE06_MHz": 20.5, "axial_b_MHz": {"HSE06": -27.3, "DD-PBE0": -27.3, "r²SCAN": -27.3, "PBEsol": -27.2}, "principal_values_in_HSE06_MHz": [-71.8, 11.5, 8.81], "axis_of_b_in_HSE06": "-0.55 0.62 0.56", "quadrupole_coupling_eQVzz/h_MHz": {"HSE06": -12.1, "DD-PBE0": -12.1, "r²SCAN": -12.0, "PBEsol": -11.1}, "η_in_HSE06": 0.27}, {"nucleus": "⁸⁹Y", "count": 1, "place_Å": "1.21 0.06 -3.34", "from_the_nearest_atom_with_the_most_spin_Å": 3.19, "neighbours": "6 O at 2.18 to 2.48 Å", "spin_on_each_atom": {"HSE06": 0.005, "DD-PBE0": 0.005, "r²SCAN": 0.006, "PBEsol": 0.008}, "spin_in_its_sphere_in_HSE06": {"s": 0.001, "p": 0.004, "d": 0.003, "f": 0.001}, "isotropic_a_MHz": {"HSE06": -5.98, "DD-PBE0": -5.9, "r²SCAN": -7.27, "PBEsol": -7.54}, "axial_b_MHz": {"HSE06": -0.92, "DD-PBE0": -0.91, "r²SCAN": -1.06, "PBEsol": -1.16}, "principal_values_in_HSE06_MHz": [-7.81, -5.07, -5.05], "axis_of_b_in_HSE06": "-0.09 0.60 0.80"}, {"nucleus": "⁸⁹Y", "count": 1, "place_Å": "4.25 0.07 -0.63", "from_the_nearest_atom_with_the_most_spin_Å": 3.19, "neighbours": "6 O at 2.15 to 2.51 Å", "spin_on_each_atom": {"HSE06": 0.004, "DD-PBE0": 0.004, "r²SCAN": 0.004, "PBEsol": 0.006}, "spin_in_its_sphere_in_HSE06": {"s": 0.001, "p": 0.004, "d": 0.002, "f": 0.001}, "isotropic_a_MHz": {"HSE06": -4.18, "DD-PBE0": -4.15, "r²SCAN": -5.33, "PBEsol": -5.57}, "axial_b_MHz": {"HSE06": -0.84, "DD-PBE0": -0.83, "r²SCAN": -1.01, "PBEsol": -1.11}, "principal_values_in_HSE06_MHz": [-5.86, -3.36, -3.33], "axis_of_b_in_HSE06": "0.74 -0.62 -0.28"}, {"nucleus": "¹⁷O", "count": 1, "place_Å": "2.84 -0.91 -2.11", "from_the_nearest_atom_with_the_most_spin_Å": 3.02, "neighbours": "4 Y at 2.26 to 2.29 Å", "spin_on_each_atom": {"HSE06": 0.008, "DD-PBE0": 0.008, "r²SCAN": 0.01, "PBEsol": 0.011}, "spin_in_its_sphere_in_HSE06": {"p": 0.007}, "isotropic_a_MHz": {"HSE06": -2.19, "DD-PBE0": -2.17, "r²SCAN": -2.78, "PBEsol": -2.05}, "core's_part_of_a_in_HSE06_MHz": 1.16, "axial_b_MHz": {"HSE06": -1.7, "DD-PBE0": -1.68, "r²SCAN": -1.94, "PBEsol": -1.96}, "principal_values_in_HSE06_MHz": [-5.59, -0.51, -0.47], "axis_of_b_in_HSE06": "-0.54 0.50 0.68", "quadrupole_coupling_eQVzz/h_MHz": {"HSE06": -0.85, "DD-PBE0": -0.86, "r²SCAN": -0.94, "PBEsol": -0.87}, "η_in_HSE06": 0.98}, {"nucleus": "⁸⁹Y", "count": 1, "place_Å": "1.50 3.47 -0.59", "from_the_nearest_atom_with_the_most_spin_Å": 2.77, "neighbours": "6 O at 2.18 to 2.36 Å and 1 N at 2.77 Å", "spin_on_each_atom": {"HSE06": 0.0, "DD-PBE0": 0.0, "r²SCAN": 0.001, "PBEsol": 0.003}, "spin_in_its_sphere_in_HSE06": {"s": 0.001, "p": 0.001, "d": -0.001, "f": 0.001}, "isotropic_a_MHz": {"HSE06": -3.31, "DD-PBE0": -3.24, "r²SCAN": -3.5, "PBEsol": -4.31}, "axial_b_MHz": {"HSE06": -0.58, "DD-PBE0": -0.57, "r²SCAN": -0.58, "PBEsol": -0.73}, "principal_values_in_HSE06_MHz": [-4.48, -2.97, -2.48], "axis_of_b_in_HSE06": "0.32 0.90 -0.29"}], "agreement_between_methods": {"about": "Each is against HSE06. The overlap is 1 − Σ|s − s′|/Σ(|s| + |s′|) over all atoms, and is 1 where their spins are the same. The counts and the mean are over the shells above that have a principal value of 5 MHz or more in HSE06, and the mean is of the changes' sizes, in the principal value whose axis lies nearest to that of HSE06's largest. DD-PBE0 has nearly HSE06's share of exact exchange in this host, so their agreement is little test.", "DD-PBE0": {"overlap_of_the_atoms'_spins": 1.0, "shells_with_the_same_sign_of_a": "6 of 6", "same_strongest_shell": true, "mean_change_in_the_largest_principal_value_percent": 1}, "r²SCAN": {"overlap_of_the_atoms'_spins": 0.99, "shells_with_the_same_sign_of_a": "6 of 6", "same_strongest_shell": true, "mean_change_in_the_largest_principal_value_percent": 17}, "PBEsol": {"overlap_of_the_atoms'_spins": 0.94, "shells_with_the_same_sign_of_a": "6 of 6", "same_strongest_shell": true, "mean_change_in_the_largest_principal_value_percent": 20}}, "host_crystal": {"space_group": "Ia-3", "primitive_cell_Å": ["5.3045 5.3045 5.3045", "5.3045 -5.3045 -5.3045", "-5.3045 5.3045 -5.3045"], "supercell_matrix": [[-1, 1, 0], [0, -1, 1], [1, 2, 1]], "nearest_image_Å": 15}, "run_times": ["a rough start in PBEsol or PBEsol+U, an HSE06 relaxation, and the couplings in HSE06 and then in the three other methods, in VASP (160 atoms): 9,691 s on 32 vCPUs (AMD EPYC)."]}